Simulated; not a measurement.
{"formula": "BaLa2Cr2O7", "space_group": "I4/mmm", "property": "lattice thermal conductivity", "of": {"temperature_K": 300}, "method": {"name": "the phonons' Boltzmann equation with three-phonon, four-phonon and isotope scattering but none by spins, and wave-like tunnelling between branches, on forces from r²SCAN+U", "program": "The DFT code, phono3py 4.13 and FourPhonon 1.3, with our own scripts for the force constants", "known_error": "In our test of r²SCAN near 300 K on 44 crystals that are bonded in three dimensions, it lay typically 13% above single crystals' measured values and 50% above polycrystals', and one in ten was off by a factor of 2. None of those was a metal or a magnet, or held hydrogen."}, "notes": ["The crystal is taken as perfectly ordered, and any mixing of its elements on one kind of site, as in a solid solution, would usually lower the conductivity, and greatly if their masses differ widely.", "The conductivity is a mean over directions, for the perfect lattice as it is at 0 K, whether or not that survives to this temperature.", "The force constants were fitted to the forces in 40 randomly displaced supercells, with Born charges found by perturbation theory with PBEsol+U, on the crystal as relaxed in that.", "The strongest bonds set the cubic forces' share, which says little of a loosely held atom.", "The carriers' medians are weighted by the heat that each mode carries, and that of the free path needn't be the product of the other two. These medians follow whichever modes still carry the heat, so more scattering can raise them.", "Branches are counted from the lowest at each wavevector.", "The phonons' mesh has 726 wavevectors, and a listed mode's share of the heat is that of all its equivalent wavevectors together. The modes nearest Γ also stand for the longer waves that the mesh misses, so their shares, and those of the lowest frequencies, depend on the mesh.", "Tunnelling between branches is in the conductivity, and is left out of the shares of the heat and of the medians. Tunnelling isn't calculated again for any figure in grains, with one isotope or without four-phonon scattering.", "The grains' walls are taken to scatter every phonon.", "The heat capacity and the diffusivity too are the vibrations' alone.", "Wavevectors q are in the reciprocal axes of the conventional cell.", "The remaining notes are on the crystal's structure and ground state.", "In our tests on oxides, the gap in r²SCAN with a U missed measured ones by 0.5 eV on average, and was about as often too wide as too narrow.", "r²SCAN+U can choose the wrong magnetic order, or give one to a crystal that really has none."], "values": {"conductivity_W_per_m_K": 7.2, "conductivity_by_axis_W_per_m_K": {"a": 7.6, "b": 7.6, "c": 6.3}, "isotopically_pure_conductivity_W_per_m_K": 7.2, "conductivity_in_100_nm_grains_W_per_m_K": 4.2, "lattice_thermal_diffusivity_mm2_per_s": 2.8, "isochoric_heat_capacity_MJ_per_m3_K": 2.56, "heat_carriers": {"median_free_path_nm": 61, "median_speed_km_per_s": 3.5, "median_lifetime_ps": 18, "percent_of_heat_capacity_that_carries_half_the_heat": 0.43}, "frequency_below_which_heat_is_carried_cm-1": {"50%": 61, "90%": 257}, "percent_of_heat_by_frequency_cm-1": {"0 to 50": 37, "50 to 100": 36, "100 to 150": 11, "150 to 200": 2, "200 to 250": 3, "250 to 300": 3, "300 to 350": 2, "over 350": 5}, "percent_of_heat_by_branch": {"1": 21, "2": 27, "3": 21, "4": 2, "5": 3, "6": 2, "7 to 36": 23}, "modes_that_carry_the_most_heat": [{"branch": 3, "at": "q = (1/11, 0, 0)", "equivalent_wavevectors": 4, "frequency_cm-1": 50, "speed_km_per_s": 6.3, "lifetime_ps": 40, "percent_of_heat": 7.0}, {"branch": 3, "at": "q = (1/11, 0, 1/3)", "equivalent_wavevectors": 8, "frequency_cm-1": 62, "speed_km_per_s": 6.2, "lifetime_ps": 20, "percent_of_heat": 5.4}, {"branch": 2, "at": "q = (1/11, 0, 0)", "equivalent_wavevectors": 4, "frequency_cm-1": 28, "speed_km_per_s": 3.7, "lifetime_ps": 73, "percent_of_heat": 4.4}, {"branch": 2, "at": "q = (1/11, 0, 1/3)", "equivalent_wavevectors": 8, "frequency_cm-1": 35, "speed_km_per_s": 3.5, "lifetime_ps": 48, "percent_of_heat": 4.2}, {"branch": 1, "at": "q = (1/11, 0, 1/3)", "equivalent_wavevectors": 8, "frequency_cm-1": 35, "speed_km_per_s": 3.5, "lifetime_ps": 48, "percent_of_heat": 4.1}, {"branch": 2, "at": "q = (0, 0, 1/3)", "equivalent_wavevectors": 2, "frequency_cm-1": 20, "speed_km_per_s": 3.7, "lifetime_ps": 160, "percent_of_heat": 3.0}, {"branch": 1, "at": "q = (0, 0, 1/3)", "equivalent_wavevectors": 2, "frequency_cm-1": 20, "speed_km_per_s": 3.7, "lifetime_ps": 160, "percent_of_heat": 3.0}, {"branch": 3, "at": "q = (0, 0, 1/3)", "equivalent_wavevectors": 2, "frequency_cm-1": 36, "speed_km_per_s": 6.5, "lifetime_ps": 51, "percent_of_heat": 3.0}], "heat_capacity_weighted_anharmonic_linewidth_percent_of_frequency": 2.0, "cubic_forces_at_classical_thermal_displacements_percent_of_harmonic": 13, "four_phonon_percent_of_heat_carrying_phonons_scattering": 9, "tunnelling_percent_of_conductivity": 6}, "structure": {"cell": {"a": 3.938, "c": 20.298}, "sites": [["Ba", "2a", 0, 0, 0], ["La", "4e", 0, 0, 0.1809], ["Cr", "4e", 0, 0, 0.4019], ["O", "2b", 0, 0, 0.5], ["O", "4e", 0, 0, 0.298], ["O", "8g", 0, 0.5, 0.1053]], "relaxed_in": "r²SCAN+U (U = 1 eV on Cr)", "starting_structure": "a guess, made by putting other elements into another crystal's structure, and relaxing or resizing it with learned potentials"}, "ground_state": {"method": "r²SCAN+U", "program": "dft", "energy_above_hull_meV_per_atom": 0, "magnetic_order": "antiferromagnetic"}, "notes_on_the_results": {"notes": ["The forces are those of its antiferromagnetic order at 0 K. Its spins then have less symmetry than the crystal, so the fit averages the force constants over their domains, and misses the harmonic forces by 1.0%. Heat that the spins carry is left out, and so is their scattering of phonons. In our test at 300 K, MnF₂, MnO and MnTe, and NiO and Fe₂O₃ with a U, came out at 0.7 to 1.4 times their measured conductivities, but Cr₂O₃ at 3.4 times.", "The conductivity would be 12% higher without four-phonon scattering, and unchanged in the relaxation-time approximation.", "Our own correction for the longest sound waves, which phono3py's mesh samples poorly, gives 16% of the conductivity.", "A separate calculation of its harmonic spectrum, by frozen waves, found no imaginary mode at its own wavevectors."]}, "run_times": {"this_property": ["Drawing of randomly displaced supercells: 2 s on 4 vCPUs (AMD EPYC).", "r²SCAN+U single point, 44 runs (spin-polarised): from 34 s (72 atoms, 4 k-points) to 4.9 min (120 atoms, 2×2×2 k-mesh) on 16 vCPUs, summing to 77 min.", "PBEsol+U single point (24 atoms, 36 k-points, spin-polarised): 21 s on 4 vCPUs (AMD EPYC).", "PBEsol+U single point (24 atoms, 189 k-points, spin-polarised): 15 s on 16 vCPUs (AMD EPYC).", "PBEsol+U relaxation (24 atoms, 36 k-points, spin-polarised, 8 steps): 42 s on 16 vCPUs (AMD EPYC).", "PBEsol+U single point with band energies, 2 runs (24 atoms, 189 k-points, spin-polarised): 21 s (bands at 9 k-points) and 24 s (bands at 44 k-points) on 16 vCPUs (AMD EPYC).", "PBEsol+U DFPT permittivity and Born charges with their ground state (24 atoms, 48 k-points, 256-point k-mesh for the field's response in a reduced basis, spin-polarised): 4.1 min on 16 vCPUs (AMD EPYC).", "phono3py and FourPhonon, phonon Boltzmann transport with three-phonon scattering and randomly sampled four-phonon processes, after a fit of force constants to given forces (12 atoms, 726 three-phonon q-points): 4.0 min on 16 vCPUs (Intel Xeon).", "Together these used 23 vCPU-hours."]}}